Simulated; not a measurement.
{"formula": "GaAl7N8", "space_group": "Cm", "property": "electric field gradients and quadrupole couplings", "method": {"name": "r²SCAN", "program": "dft", "known_error": "In our tests on 74 crystals, 83 quadrupole couplings of various elements lay typically 10% from the measured ones, and within 25% four times in five, though small ones can be far off."}, "notes": ["The gradients are for atoms at rest. Vzz is the tensor's principal value of largest size. A coupling is the size of eQVzz/h, for the isotope's tabulated quadrupole moment Q (Stone, IAEA, INDC(NDS)-0833, 2021). A site's number counts its element's sites in the structure's order.", "The remaining notes are on the crystal's structure and ground state.", "The gap in r²SCAN is typically 20 to 30% too narrow, by our tests."], "values": {"sites": {"Ga": {"Vzz_1e21_V_per_m2": 1.02, "asymmetry": 0.04, "isotope": "69Ga", "quadrupole_coupling_size_MHz": 4.2, "highest_NQR_line_MHz": 2.1}, "Al1": {"Vzz_1e21_V_per_m2": 0.4, "asymmetry": 0.14, "Vzz_axis": "towards a neighbouring N", "isotope": "27Al", "quadrupole_coupling_size_MHz": 1.42, "highest_NQR_line_MHz": 0.426}, "Al2": {"Vzz_1e21_V_per_m2": 0.54, "asymmetry": 0.31, "Vzz_axis": "towards a neighbouring N", "isotope": "27Al", "quadrupole_coupling_size_MHz": 1.9, "highest_NQR_line_MHz": 0.56}, "Al3": {"Vzz_1e21_V_per_m2": 0.48, "asymmetry": 0.43, "Vzz_axis": "towards a neighbouring N", "isotope": "27Al", "quadrupole_coupling_size_MHz": 1.71, "highest_NQR_line_MHz": 0.495}, "Al4": {"Vzz_1e21_V_per_m2": 0.45, "asymmetry": 0.39, "Vzz_axis": "at 78° to its shortest bond (to N)", "isotope": "27Al", "quadrupole_coupling_size_MHz": 1.6, "highest_NQR_line_MHz": 0.466}, "Al5": {"Vzz_1e21_V_per_m2": 0.44, "asymmetry": 0.54, "Vzz_axis": "at 64° to its shortest bond (to N)", "isotope": "27Al", "quadrupole_coupling_size_MHz": 1.55, "highest_NQR_line_MHz": 0.443}, "N1": {"Vzz_1e21_V_per_m2": -0.073, "asymmetry": 0.47, "isotope": "14N", "quadrupole_coupling_size_MHz": 0.036, "highest_NQR_line_MHz": 0.031}, "N2": {"Vzz_1e21_V_per_m2": -0.111, "asymmetry": 0.59, "isotope": "14N", "quadrupole_coupling_size_MHz": 0.055, "highest_NQR_line_MHz": 0.049}, "N3": {"Vzz_1e21_V_per_m2": 1.79, "asymmetry": 0.02, "isotope": "14N", "quadrupole_coupling_size_MHz": 0.883, "highest_NQR_line_MHz": 0.667}, "N4": {"Vzz_1e21_V_per_m2": 1.89, "asymmetry": 0.06, "isotope": "14N", "quadrupole_coupling_size_MHz": 0.934, "highest_NQR_line_MHz": 0.714}, "N5": {"Vzz_1e21_V_per_m2": -0.121, "asymmetry": 0.67, "isotope": "14N", "quadrupole_coupling_size_MHz": 0.06, "highest_NQR_line_MHz": 0.055}, "N6": {"Vzz_1e21_V_per_m2": 1.86, "asymmetry": 0.1, "isotope": "14N", "quadrupole_coupling_size_MHz": 0.921, "highest_NQR_line_MHz": 0.715}}}, "structure": {"cell": {"a": 10.018, "b": 6.231, "c": 7.364, "beta": 132.88}, "sites": [["Ga", "2a", 0, 0, 0], ["Al", "2a", 0.0854, 0, 0.6667], ["Al", "2a", 0.5012, 0, 0.0005], ["Al", "2a", 0.5827, 0, 0.666], ["Al", "4b", 0.2511, 0.2502, 0.5007], ["Al", "4b", 0.3348, 0.2494, 0.1681], ["N", "2a", 0.3109, 0, 0.0007], ["N", "2a", 0.3929, 0, 0.6667], ["N", "2a", 0.8053, 0, 1], ["N", "2a", 0.8928, 0, 0.6602], ["N", "4b", 0.0613, 0.2506, 0.5007], ["N", "4b", 0.1471, 0.2547, 0.1709]], "relaxed_in": "r²SCAN", "starting_structure": "an ordered model of a disordered alloy, made by putting other elements into a structure from the Materials Project or the Crystallography Open Database and relaxing it with the learned potential PET-OMat"}, "ground_state": {"method": "r²SCAN", "program": "dft", "energy_above_hull_meV_per_atom": 3, "magnetic_order": "none"}, "notes_on_the_results": {"notes": ["By Löwdin's projections, Al2's p orbital along the axis of Vzz holds 0.44 electrons, and the two across it 0.45 each on average; Al3's p orbital along the axis of Vzz holds 0.44 electrons, and the two across it 0.45 each on average; Al4's p orbital along the axis of Vzz holds 0.44 electrons, and the two across it 0.45 each on average. These counts move charge from anions to cations, so they compare only between sites with like neighbours, and to about 0.03 electron. In our tests an imbalance of under 0.2 electron followed the gradient poorly."]}, "run_times": {"this_property": ["r²SCAN single point with electric field gradients (16 atoms, 245 k-points): 7 s on 16 vCPUs (AMD EPYC).", "r²SCAN single point (16 atoms, 245 k-points): 8 s on 16 vCPUs (AMD EPYC).", "Together these used 4.0 vCPU-minutes."]}}